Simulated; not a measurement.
{"material": "A free film of polar orthorhombic (Pca2₁) Hf0.5Zr0.5O2 with (010) faces, 4 layers of cations thick, at its crystal's own lattice, bare", "series": ["A free film of polar orthorhombic (Pca2₁) Hf0.5Zr0.5O2 with (010) faces, at its crystal's own lattice, bare. What changes is the thickness.", "A free film of a compound in the phase polar orthorhombic (Pca2₁) with (010) faces, 4 layers of cations thick, at its crystal's own lattice, bare. What changes is the compound.", "A free film of Hf0.5Zr0.5O2 with faces that come from the fluorite cube's {100}, 4 layers of cations thick, at its crystal's own lattice, bare. What changes is the phase and its face.", "A free film of polar orthorhombic (Pca2₁) Hf0.5Zr0.5O2 with (010) faces, 4 layers of cations thick, bare. What changes is the strain.", "A free film of polar orthorhombic (Pca2₁) Hf0.5Zr0.5O2 with (010) faces, 4 layers of cations thick, at its crystal's own lattice, with both faces ended alike. What changes is the ending."], "method": "Plane-wave PAW DFT in VASP 6.6.1, with static nuclei and a 600 eV cutoff, on a neutral periodic film of Zr4Hf4O16 with 14 Å of vacuum and a dipole correction. It was cut from the crystal's r²SCAN+rVV10 structure (indexed on a cell of 5.248, 5.039 and 5.061 Å at 90.0°, 90.2° and 90.0°), with a face of 5.061 × 5.248 Å at 90.2°. Hf and Zr fill alternate planes, which cross the film. Energies are on a 2×2 k-mesh that is shifted off Γ. Levels are on a 2×2 one with Γ, which can miss a band's edge, and so are HSE06's energies, as differences from r²SCAN+rVV10's. One-shot HSE06 is HSE06's energy and levels on r²SCAN+rVV10's orbitals, without self-consistency. There is no vibrational energy, substrate or electrode. The learned potential PET-MAD, with an electrostatic term of ours, relaxed 164 arrangements of a face on 1 cut between the layers of cations, with the inside held, and then 28 whole films. It also relaxed 31 starts made from the forms that like films take at another thickness or strain, in a smaller cell or in a like compound, or from its own with Hf and Zr exchanged. With steps from PET-MAD, r²SCAN+rVV10 relaxed 3 structures, and this is the lowest that keeps the phase. The others ended +0.13 and -1.12 eV from it. No larger cell was searched, and no other phase unless this film or a like one fell into it. Every atom was free, with no symmetry. The other functionals' values are single points on that structure and on its crystal's. By our own marks, a film keeps its phase if at most a twentieth of its middle layers' bonds break, as few are new, and as vectors they lie within 0.35 Å of the crystal's on average. A bond that moves by over 1.2 Å counts as broken.", "known_errors": ["r²SCAN+rVV10's bare surface energies, as means over Wulff shapes, against 17 measured on oxides, nearly all by calorimetry on powders: 28% off on average (our mark is 25%), and 7 are too large in size; the changes between them are 79% off (mark 50%), and 37 of 49 go the right way. This missed our marks. The measurements disagree too: monoclinic ZrO2 has 3.45 J/m² by its heat of solution (Radha et al., 2009), and 1.93 by that of adsorbing water (Drazin and Castro, 2015).", "r²SCAN+rVV10's shifts of the outer atoms, against 18 from diffraction on TiO2, Al2O3, MgO and ZnO: 64% off on average (our mark is 40%), and 12 are too large in size; 16 of 18 have the right sign. This missed our marks.", "The crystals' ionisation energies in HSE06, one-shot or self-consistent, against 9 from photoemission on oxides and GaN: 7% off on average (our mark is 10%), and 3 are too large in size; the changes between them are 71% off (mark 50%), and 24 of 27 go the right way. This missed our marks.", "A search with twice the effort, from another seed, found a lower form, by over 0.02 J/m², in 0 of 40 bare films that keep their phase. The largest gain was 0.00 J/m², or 0% of their mean surface energy.", "The records give the forms so found, but a film with no such start may have missed as much.", "In PBEsol, Quantum ESPRESSO's energies for each area differ from VASP's by 1.1% on average, in 82 of our bare films.", "On average over the 306 of our bare Hf0.5Zr0.5O2 films that had both, one-shot HSE06 differs from self-consistent HSE06 by 0.2% in the energy for each area, +0.05 eV (+0.6%) in the ionisation energy and +0.13 eV (+2.4%) in the gap."], "doubts": ["Some of these results are doubtful; see the notes after them."], "thickness_at_the_crystal's_density_nm": 1.01, "r²SCAN+rVV10_phase": "Of the 44 bonds that its middle has as cut, it has broken 0, and it has made 0 new. As vectors they lie 0.17 Å from the crystal's. The coordination there is 6.8. So it keeps its phase. It is only metastable, as another film that was found lies 1.12 eV a cell (140 meV per cation) lower in r²SCAN+rVV10, at the same lattice. Of the 44 bonds that that one's middle has as cut, it has broken 10, and it has made 2 new. As vectors they lie 0.77 Å from the crystal's. The coordination there is 5.6. So it has left its phase, as it was cut. Of the compound's crystals that we calculated, each turned and strained to fit, the nearest to its middle is tetragonal (P4₂/nmc), with the atoms a root-mean-square 0.40 Å off, and the next is polar orthorhombic (Pca2₁), at 0.52 Å. That is no close fit.", "energies": {"about": "The film's energy over that of its crystal, for the area of its two faces, so it's their mean.", "surface_energy_J_per_m2": {"r²SCAN+rVV10": 2.182, "r²SCAN": 1.944, "PBEsol": 1.788, "LDA": 2.007, "one-shot HSE06": 1.814, "HSE06": 1.81, "spread_as_percent_of_the_main_value": 18}, "the_compound's_usual_phase": "monoclinic (P2₁/c)", "the_film's_energy_over_that_phase's_crystal_meV_per_cation": {"r²SCAN+rVV10": 943.2, "r²SCAN": 860.4, "PBEsol": 796.3, "LDA": 875.0, "one-shot HSE06": 818.1, "HSE06": 816.7}, "its_own_crystal's_part_of_that_meV_per_cation": {"r²SCAN+rVV10": 38.7, "r²SCAN": 54.6, "PBEsol": 55.2, "LDA": 43.3, "one-shot HSE06": 66.1, "HSE06": 66.5}}, "r²SCAN+rVV10_stress": {"about": "The film's stress beyond its crystal's, as the mean of its two faces. It's positive where a face would shrink, and x is along the cell's first axis.", "surface_stress_N_per_m": {"xx": -2.44, "yy": 0.95, "xy": -0.07}}, "r²SCAN+rVV10_polarisation": {"cations'_mean_shift_against_the_anions_along_x_y_and_the_normal_A": {"in_the_crystal": [-0.288, 0.015, 0.0], "in_the_film's_middle": [-0.317, 0.004, 0.0]}, "about_that_shift": "The film's is the crystal's, plus the mean change in each middle cation's offset from the centre of the 8 anions that are its nearest in the unstrained crystal.", "that_shift_in_the_middle_along_the_crystal's_as_percent_of_it": 110}, "levels_eV": {"the_top's_vacuum_over_the_bottom's": {"r²SCAN+rVV10": 0.0, "r²SCAN": 0.0, "PBEsol": 0.0, "LDA": 0.0, "HSE06": 0.0}, "about_the_edges": "Against the vacuum beside each face. The film's own edges are its last filled and first empty levels, wherever in the film they lie. The crystal's edges are those of the bulk, placed by the mean potential at the middle layers' cations, so they leave out surface states and confinement.", "the_film's_own_edges": {"r²SCAN+rVV10": {"top": {"ionisation_energy": 7.41, "electron_affinity": 3.23}, "bottom": {"ionisation_energy": 7.4, "electron_affinity": 3.23}, "gap": 4.18}, "one-shot HSE06": {"top": {"ionisation_energy": 8.15, "electron_affinity": 2.81}, "bottom": {"ionisation_energy": 8.15, "electron_affinity": 2.81}, "gap": 5.34}, "HSE06": {"top": {"ionisation_energy": 8.13, "electron_affinity": 2.89}, "bottom": {"ionisation_energy": 8.12, "electron_affinity": 2.88}, "gap": 5.24}}, "the_crystal's_edges": {"r²SCAN+rVV10": {"top": {"ionisation_energy": 7.71, "electron_affinity": 3.14}, "bottom": {"ionisation_energy": 7.71, "electron_affinity": 3.14}, "gap": 4.57}, "one-shot HSE06": {"top": {"ionisation_energy": 8.47, "electron_affinity": 2.67}, "bottom": {"ionisation_energy": 8.46, "electron_affinity": 2.67}, "gap": 5.8}, "HSE06": {"top": {"ionisation_energy": 8.47, "electron_affinity": 2.76}, "bottom": {"ionisation_energy": 8.47, "electron_affinity": 2.76}, "gap": 5.71}}}, "r²SCAN+rVV10_structure": {"about": "Coordinations are Hoppe's effective ones, with their weighted bond lengths. An anion's charge is Bader's, with its hydrogens'. A face's anions are those down to 1.2 Å under its outer layer of cations.", "space_group_within_0.05_A": "Pc", "its_cut_leaves_two_like_faces": true, "the_crystal": {"coordination": 6.8, "bond_A": 2.139, "bader_charge_e": 2.67, "anions": ["4 O on 3 cations at 2.11 Å, -1.33 e", "4 O on 4 cations at 2.18 Å, -1.34 e"]}, "layers_of_cations_from_the_top": {"coordination": [5.4, 6.8, 6.8, 5.4], "bond_A": [2.08, 2.14, 2.14, 2.08], "bader_charge_e": [2.58, 2.66, 2.66, 2.58]}, "spacings_between_them_A": [2.257, 2.708, 2.256], "their_changes_from_the_crystal's_percent": [-3.7, 0.5, -3.7], "each_face's_anions_and_any_foreign_ones_inside": {"top": ["2 O on 2 cations at 1.98 Å, -1.23 e", "2 O on 4 cations at 2.22 Å, -1.37 e"], "bottom": ["2 O on 2 cations at 1.98 Å, -1.23 e", "2 O on 4 cations at 2.22 Å, -1.37 e"]}, "cell_A": [[5.061, 0.0, 0.0], [-0.019, 5.248, 0.0], [0.0, 0.0, 23.2]], "fractional_positions": {"O": "0.3959 0.8287 0.6986; 0.8971 0.6376 0.6980; 0.4803 0.2602 0.6205; 0.9839 0.2211 0.6204; 0.9954 0.7452 0.5940; 0.4928 0.7372 0.5940; 0.6144 0.1116 0.5183; 0.1183 0.3640 0.5175; 0.1183 0.8640 0.4824; 0.6144 0.6116 0.4817; 0.4927 0.2372 0.4060; 0.9953 0.2452 0.4059; 0.9838 0.7211 0.3796; 0.4802 0.7603 0.3795; 0.8969 0.1375 0.3020; 0.3956 0.3290 0.3014", "Zr": "0.7247 0.9213 0.6577; 0.7389 0.4444 0.5582; 0.7388 0.9444 0.4418; 0.7246 0.4213 0.3423", "Hf": "0.2230 0.5525 0.6536; 0.2404 0.0359 0.5585; 0.2404 0.5359 0.4415; 0.2229 0.0526 0.3464"}}, "notes_on_the_results": {"doubts": ["Any faces with which it leaves its phase are passed over, so its faces needn't be those that it has at other thicknesses.", "No barrier towards the lower film was calculated, so this one may only rest on a shoulder on the way there."]}, "run_times": ["a crystal's r²SCAN+rVV10 relaxation in VASP, with steps from PET-MAD, 5 runs (12 to 24 atoms): 246 to 776 s each on 16 vCPUs (AMD EPYC, Intel Xeon).", "a search of the faces with the learned potential PET-MAD, 2 runs (24 atoms): 116 to 283 s each on 16 vCPUs (AMD EPYC, Intel Xeon).", "a film's r²SCAN+rVV10 relaxation in VASP, with steps from PET-MAD, 3 runs (24 atoms): 225 to 336 s each on 16 vCPUs (AMD EPYC, Intel Xeon).", "relaxations with the learned potential PET-MAD, 4 runs (24 atoms): 39 to 68 s each on 8 vCPUs (AMD EPYC).", "a film's single points in VASP, in r²SCAN+rVV10, r²SCAN, PBEsol and the LDA, with Bader's charges by critic2 (24 atoms): 233 s on 16 vCPUs (AMD EPYC).", "a film's one-shot HSE06 single point in VASP, after one in r²SCAN+rVV10 (24 atoms): 185 s on 16 vCPUs (AMD EPYC).", "a film's HSE06 single point in VASP, after one in r²SCAN+rVV10 (24 atoms): 1,160 s on 16 vCPUs (AMD EPYC).", "a crystal's single points in VASP, in r²SCAN+rVV10, r²SCAN, PBEsol and the LDA, with Bader's charges by critic2 (12 atoms): 218 s on 8 vCPUs (AMD EPYC).", "a crystal's one-shot HSE06 single point in VASP, after one in r²SCAN+rVV10, 3 runs (12 atoms): 122 to 210 s each on 8 vCPUs (AMD EPYC).", "a crystal's HSE06 single point in VASP, after one in r²SCAN+rVV10 (12 atoms): 890 s on 16 vCPUs (AMD EPYC).", "a crystal's single points in VASP, in r²SCAN+rVV10, r²SCAN, PBEsol and the LDA, with Bader's charges by critic2, 2 runs (12 atoms): 169 to 322 s each on 16 vCPUs (AMD EPYC).", "a crystal's HSE06 single point in VASP, after one in r²SCAN+rVV10, 2 runs (12 atoms): 929 to 1,161 s each on 32 vCPUs (AMD EPYC)."]}